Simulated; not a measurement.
{"formula": "PuScSn6", "space_group": "P4/mmm", "property": "Bader charges", "method": {"name": "r²SCAN, with Bader's analysis of the density", "program": "our DFT code", "known_error": "In our tests on over 100 crystals, our DFT code's and VASP's mean charges of an element differed by 0.01 e in the median, and by about 0.3 e at most, in perchlorates, where our DFT code's match a calculation with all the electrons."}, "notes": ["A Bader charge is not an oxidation state: in a salt it's usually smaller, and in an alloy it also counts how the atoms share the space.", "Our own script averages the atoms' charges, and gives any maximum of the density on a bond between two like atoms of a non-metal or metalloid to those atoms.", "Electrons between the atoms, as in an electride, count as an atom's unless the density has a maximum there.", "The values leave out spin–orbit coupling.", "The remaining notes are on the crystal's structure and ground state.", "r²SCAN puts grey tin, the reference for Sn, about 0.1 eV per atom too far below white tin, the metal (against the real difference in Mehl et al., arXiv:2010.07168). So a metal's formation energy can be about 0.1 eV too high for each Sn atom, as our fit to measured intermetallics also finds, with a wide scatter. That changes its energy above the hull only where elemental Sn is a competing phase.", "A partly filled 5f shell has several states in r²SCAN, and a calculation can end in one that is up to 0.1 eV per atom above the lowest, with another gap and another ranking of the magnetic orders. In our tests, r²SCAN's volumes for metals with moments on plutonium ran from 6% too small to 10% too large.", "The ground state's moments on plutonium are the spins alone, without the orbital moments that spin–orbit coupling brings. The real moments on plutonium, and their order, may be quite different, and in many such metals they vanish.", "DFT can miss strong correlation in the 5f bands of plutonium, so the real states at the Fermi level may be quite different.", "r²SCAN can give a metal moments that are too large, or that the real one lacks, and can choose the wrong order."], "values": {"mean_charges_e": {"Pu": 1.12, "Sc": 1.45, "Sn": -0.43}, "mean_basin_volumes_Å3": {"Pu": 22.6, "Sc": 13.4, "Sn": 27.3}}, "structure": {"cell": {"a": 4.698, "c": 9.046}, "sites": [["Pu", "1a", 0, 0, 0], ["Sc", "1b", 0, 0, 0.5], ["Sn", "1c", 0.5, 0.5, 0], ["Sn", "1d", 0.5, 0.5, 0.5], ["Sn", "4i", 0, 0.5, 0.2578]], "relaxed_in": "r²SCAN", "starting_structure": "a calculated one from the Alexandria database"}, "ground_state": {"method": "r²SCAN", "program": "our DFT code", "energy_above_hull_meV_per_atom": 74, "magnetic_order": "antiferromagnetic"}, "run_times": {"this_property": ["Our DFT code, r²SCAN single point with Bader charges (16 atoms, 216 k-points, spin-polarised): 70 s on 16 vCPUs (AMD EPYC)."]}}